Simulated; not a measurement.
{"formula": "Mg3MnAu4", "space_group": "P4/mmm", "property": "electric field gradients and quadrupole couplings", "method": {"name": "r²SCAN", "program": "dft", "known_error": "In our tests on 74 crystals, none a known magnet or with a U, 83 quadrupole couplings lay typically 10% from the measured ones, but small ones can be far off, and in four salts with nearly degenerate d orbitals Fe's Mössbauer splittings were mostly 1.6 to 3 times too large."}, "notes": ["Spin–orbit coupling is left out, which can move the gradients at and beside Au. In our tests it moved some heavy elements' by next to nothing, and Bi's in Bi₂Se₃ by over half.", "The gradients are those of the magnetic state, whose order, uneven filling of the orbitals or slight distortion can give a site a gradient or an asymmetry that the structure's symmetry forbids.", "The remaining notes are on the crystal's structure and ground state.", "r²SCAN can give a metal moments that are too large, or that the real one lacks, and can choose the wrong order."], "caution": "Some of these results are doubtful; see the notes after them.", "structure": {"cell": {"a": 3.266, "c": 12.941}, "sites": [["Mg", "1a", 0, 0, 0], ["Mg", "2g", 0, 0, 0.2533], ["Mn", "1b", 0, 0, 0.5], ["Au", "2h", 0.5, 0.5, 0.1262], ["Au", "2h", 0.5, 0.5, 0.3801]], "relaxed_in": "r²SCAN", "starting_structure": "a calculated one from the Alexandria database"}, "values": {"sites": null}, "ground_state": {"method": "r²SCAN", "program": "dft", "energy_above_hull_meV_per_atom": 11, "magnetic_order": "ferromagnetic", "kind_of_order_is_decided_in_this_method": false}, "notes_on_the_results": {"notes": ["The gradients are for atoms at rest. Vzz is the tensor's principal value of largest size, in 10²¹ V/m², and η its asymmetry. C_Q is the size of eQVzz/h, for ¹⁹⁷Au, which has spin 3/2 and Q = +547 mb (Stone, IAEA, INDC(NDS)-0833, 2021). A site's number counts its element's sites in the structure's order. None is given as a value, since a gradient at Au didn't settle.", "The gradient at Au1 didn't settle, since its Vzz of about −0.56 changes by 0.29 on a coarser mesh of k-points.", "The gradient at Au2 didn't settle, since its Vzz of about −0.57 changes by 0.27 on a coarser mesh of k-points.", "Vzz at other sites: Mg1 under 0.005 in size, Mg2 −0.07, Mn +0.25.", "At another element's site that isn't called unsure, a coarser mesh of k-points may change the gradient by up to a quarter, or by 0.04 × 10²¹ V/m² where it is small.", "The remaining notes are on the crystal's structure and ground state.", "The magnetic order is undecided, since the lowest states are too close to rank with confidence."]}, "run_times": {"this_property": ["r²SCAN single point with electric field gradients, 2 runs (8 atoms, spin-polarised, 800 eV cutoff): 64 s (1,350 k-points) and 1.7 min (2,888 k-points) on 16 vCPUs (AMD EPYC)."]}}